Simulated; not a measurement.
{"formula": "Re4Ge7", "space_group": "P-4c2", "property": "refractive index and optical absorption", "method": {"name": "r²SCAN by independent particles, moved to HSE06's gap, without excitons, local fields, phonons or spin–orbit coupling", "program": "dft", "known_error": "In our tests on 54 crystals with direct gaps over 1.2 eV, it missed the refractive index measured below the gap by 3% on average, while Abbe numbers were about a quarter too high, and absorption near the edge was often only half the measured."}, "notes": ["If p, d or f levels of Re form a band edge, spin–orbit coupling mixes them, which can brighten a weak or forbidden transition, though not one that parity forbids.", "The onsets share the error of HSE06's gap. In our tests on 150 semiconductors to which it gave 1 to 4 eV, HSE06 missed the measured gap by 0.3 eV on average, and was up to about 1 eV too narrow in ionic ones.", "The remaining notes are on the crystal's structure and ground state.", "A real form can lie above another if it is made at high pressure or temperature. DFT can also misrank two forms, as r²SCAN puts rutile above anatase, and hcp Co above bcc.", "In an intermetallic compound, boride, carbide or silicide of a transition metal, the gap in r²SCAN can be too wide as well as too narrow."], "caution": "Some of these results are doubtful; see the notes after them.", "structure": {"cell": {"a": 5.948, "c": 18.945}, "sites": [["Re", "2a", 0, 0, 0.25], ["Re", "2c", 0, 0, 0], ["Re", "4h", 0.5, 0.5, 0.1301], ["Re", "4i", 0, 0.5, 0.0645], ["Re", "4i", 0, 0.5, 0.3055], ["Ge", "4e", 0.3393, 0.3393, 0.25], ["Ge", "8j", 0.1494, 0.2025, 0.3872], ["Ge", "8j", 0.1521, 0.3234, 0.6823], ["Ge", "8j", 0.2358, 0.3463, 0.9625]], "relaxed_in": "r²SCAN", "starting_structure": "a calculated one from the Materials Project"}, "values": {"refractive_index_at_long_wavelengths": 4.59, "electronic_permittivity": 21.1, "refractive_index_at_589_nm": 5.74, "refractive_index_at_589_nm_by_polarisation": {"across c": 5.41, "along c": 6.36}, "birefringence_at_long_wavelengths": 0.314, "birefringence_at_589_nm": 0.948, "abbe_number": null, "onset_of_direct_absorption_at_1_per_μm_eV": 1.61, "onset_above_band_gap_eV": 0.26, "onset_of_direct_absorption_at_10_per_μm_eV": 1.67, "direct_absorption_at_589_nm_per_μm": 37, "efficiency_of_an_ideal_solar_cell_0.5_μm_thick_by_direct_absorption_percent": 24.6}, "ground_state": {"method": "r²SCAN", "program": "dft", "energy_above_hull_meV_per_atom": 70, "magnetic_order": "none"}, "notes_on_the_results": {"notes": ["Every transition is moved up by 0.49 eV, which makes the least direct gap 1.36 eV, as in HSE06. That is also its band gap, to within 0.02 eV.", "The transition across r²SCAN's least direct gap, at Γ, is forbidden or nearly so: its Kane energy 2|p|²/m is under 0.01 eV. The first transition at that point whose mean Kane energy is 1 eV or more lies 0.97 eV higher.", "Up to 8 eV, the mean ε₂, smoothed by 0.1 eV, has peaks of 25 at 2.7 eV and 25 at 5.9 eV.", "Light of 589 nm lies above the direct gap, so the index there is the real part of a complex one, which we haven't tested and which can change fast with the wavelength. The mean index doesn't rise from 656 nm to 486, where it is 5.83 and 5.01, so it has no Abbe number.", "Sunlight (AM1.5G) offers 34.9 mA/cm² above the band gap of 1.35 eV, of which a film 500 nm thick on a mirror, with no reflection at its front, absorbs 25.6. With only the radiative loss of a perfect absorber with that gap, a film's efficiency would be 24.6%.", "Spin–orbit coupling, which is left out, narrows the least direct gap by 0.11 eV, and may move the onsets by as much.", "The remaining notes are on the crystal's structure and ground state.", "Another structure of this formula, one built by analogy with a form of Re₄Si₇, in space group C2/m, lies 41 meV per atom below the crystal."]}, "run_times": {"this_property": ["HSE06 single point with band energies (44 atoms, 18 k-points, bands at 6 k-points): 2.9 min on 32 vCPUs (Intel Xeon).", "r²SCAN single point with independent-particle optics (44 atoms, 50 k-points, 535 bands, k·p interpolation between the k-points): 2.4 min on 16 vCPUs (Intel Xeon).", "r²SCAN single point with independent-particle optics (44 atoms, 50 k-points, 1 k-point for the optics, 137 empty bands): 1.9 min on 16 vCPUs (Intel Xeon).", "Together these used 2.7 vCPU-hours."]}}